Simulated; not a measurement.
{"material": "amorphous SiO₂/largely crystalline HfO₂ with an oxide layer of 50% Ge and 50% In", "family": "dipole layers between amorphous silica and largely crystalline hafnia", "design": {"dopant": "In", "codopant": "Ge", "share": 50}, "added_cations_1e14_per_cm2": {"Ge": 3.63, "In": 3.63}, "method": "Learned potentials made this structure. NEP89 quenched the two films, and PET-MAD relaxed them, and then, with every mass set to 25 u, melted the middle of the stack at 5000 K, held it at 3200 K for 4.5 ps, cooled it to 1400 K in 9 ps and then to 100 K, and relaxed it. r²SCAN at 500 eV (PAW, Γ point, dipole correction) then relaxed it for up to 12 steps, towards 0.12 eV/Å. Atoms tagged 0 stayed where the potentials put them, and those tagged 2 moved as one body. The undoped stacks' and crystalline oxides' values were calculated beforehand in the DFT code, with the same PAW files. A threshold shift is the vacuum step of a blank, which is the same stack with a layer of HfO₂, less this stack's.", "check_against_measurements": "This method missed its check: for six elements, differences between mean shifts were 0.32 V off, where 0.25 was allowed and predicting no change gives 0.44. That supports a large change's direction, and not its size. The other quantities are unchecked. No measured shift was compared for Ge. No measured shift was compared for In.", "limits": "There is no silicon channel, gate metal or fixed charge, and the layer was put at the interface by hand. The potentials have no explicit long-range electrostatics. PET-MAD's energies favour large dipoles more than r²SCAN's do, so it probably exaggerates differences between layers. The slab's free faces can set its gap. The melt's height is fixed by an assumed volume for each oxide, which the added thickness mostly repeats.", "note": "This is one small glass. Its step scatters from glass to glass by 0.6 to 1.2 V, depending on the layer, so only the mean of many is a prediction. A state's shares are as the DFT code divides it among the atoms, and another division would give other shares.", "zero_of_the_shifts": "The blank only adds HfO₂ to HfO₂, which should shift nothing, yet its vacuum step lies 0.26 ± 0.05 V from that of the stack with no layer, for an unknown cause. So the zero of these shifts is unsure by about that much, and those from the blank were mostly more negative than the measured ones. This layer's mean shift is negative from the blank and positive from the stack with no layer, so the calculation doesn't show which way it moves a threshold.", "threshold_shift_of_all_cells_V": {"mean": -0.031, "standard_error": 0.067, "cells": 126, "mean_from_the_stack_with_no_layer": 0.234}, "r2SCAN": {"vacuum_step_hafnia_less_silica_eV": -2.065, "slab_gap_eV": 3.348, "highest_filled_state_shares": {"O": 0.96, "Si": 0.03, "Hf": 0.0, "Ge": 0.0, "In": 0.01}, "lowest_empty_state_shares": {"O": 0.56, "Si": 0.03, "Hf": 0.09, "Ge": 0.1, "In": 0.23}, "threshold_shift_V": 0.439, "largest_force_left_eV_per_angstrom": 0.1, "dopants": {"Ge": {"effective_coordination_number": 3.97, "oxygen_bond_angstrom": 1.761, "share_of_its_oxygens_on_Si": 0.27, "share_of_its_oxygens_on_Hf": 0.53}, "In": {"effective_coordination_number": 4.34, "oxygen_bond_angstrom": 2.118, "share_of_its_oxygens_on_Si": 0.47, "share_of_its_oxygens_on_Hf": 0.42}}, "Si_O_Si_bridges": 43, "oxygens_on_one_Si": 11, "O_O_bonds": 0}, "structure_from_the_learned_potentials": {"cell_angstrom": [10.5, 10.5, 29.0], "elements": "O Si O O O O O O O O O O O Si Si Si O O Si Si O O O O Si Si O Si Si O Si O Si O O O O Si O Si Si O O O Si O O O O O Si O O O O O O O Si O Si O Si O O Si Si Si Si O O O O Hf O O O Hf O O O Hf O O Hf O O Hf Hf O O Hf O O O O Hf O O O O Hf Hf O Hf O Hf Hf O Hf O O O Hf O O Hf O O Hf O O O Hf Hf O Hf O O O O Hf Hf O O Hf O O O O O Hf O O O Ge Ge O O Ge O In O O O O O Ge In In O O O O In O", "tags": "1001100011101111001100100000111001101100011111010110100111100001110011001211212221112211222111111221212222212112122211212211211122122112211122211111111111111111111111", "positions_angstrom": [[6.587, 0.467, 12.994], [8.002, 7.991, 6.122], [7.133, 3.147, 7.493], [7.989, 6.546, 9.619], [2.527, 5.115, 11.113], [8.863, 3.274, 5.586], [6.727, 7.056, 5.736], [1.797, 2.548, 8.572], [3.332, 9.684, 13.311], [4.711, 6.251, 10.144], [5.571, 0.571, 15.368], [3.029, 1.208, 6.658], [10.44, 9.961, 12.061], [7.193, 10.382, 11.609], [2.324, 4.634, 12.654], [3.724, 8.459, 12.291], [7.755, 9.486, 5.461], [6.931, 1.698, 5.236], [5.768, 3.551, 10.578], [2.534, 9.417, 14.703], [6.109, 5.636, 7.868], [7.339, 0.576, 7.597], [10.442, 4.052, 9.895], [2.779, 5.827, 8.474], [5.842, 5.8, 6.281], [6.678, 1.872, 8.364], [9.803, 2.257, 8.041], [6.895, 0.259, 6.038], [5.067, 9.235, 9.581], [10.127, 7.458, 12.426], [1.121, 7.292, 13.094], [10.271, 7.116, 8.254], [10.006, 3.238, 6.723], [2.072, 0.447, 15.16], [5.808, 3.461, 12.204], [5.298, 10.439, 6.04], [6.672, 4.866, 10.235], [6.812, 1.028, 14.503], [10.113, 4.796, 7.168], [2.876, 5.554, 6.874], [8.895, 7.682, 8.912], [6.703, 2.378, 9.913], [9.943, 1.755, 13.136], [5.984, 7.979, 9.16], [9.475, 8.733, 11.666], [1.891, 3.106, 12.697], [8.03, 8.326, 7.707], [4.324, 3.759, 9.873], [1.516, 6.285, 6.289], [6.159, 10.251, 10.344], [9.934, 0.986, 11.748], [4.183, 9.732, 8.206], [7.905, 8.96, 12.053], [0.881, 2.665, 6.074], [4.234, 6.1, 6.151], [9.455, 8.654, 10.049], [4.883, 7.633, 13.071], [3.581, 8.915, 15.9], [3.513, 5.224, 9.852], [3.01, 3.944, 6.681], [10.464, 6.344, 6.83], [6.355, 4.455, 5.466], [4.367, 0.51, 7.244], [2.311, 7.675, 12.076], [0.301, 1.514, 10.485], [6.181, 6.335, 9.361], [2.219, 2.569, 6.992], [7.271, 3.165, 5.88], [0.333, 2.599, 9.307], [4.044, 8.966, 10.796], [9.401, 7.14, 5.824], [5.075, 1.674, 8.146], [3.734, 9.954, 19.844], [8.96, 10.092, 23.336], [1.36, 8.284, 14.414], [5.342, 9.674, 17.961], [5.46, 8.628, 21.942], [8.866, 6.077, 19.661], [1.96, 0.851, 21.756], [1.961, 3.377, 21.944], [7.21, 0.885, 23.711], [6.943, 8.342, 18.204], [1.965, 4.383, 17.984], [8.91, 7.555, 18.203], [7.209, 7.51, 22.232], [3.708, 6.136, 23.703], [5.283, 7.188, 18.161], [3.673, 3.287, 18.419], [1.96, 10.094, 23.337], [3.711, 8.944, 23.763], [8.958, 0.846, 21.753], [5.518, 0.52, 19.604], [7.239, 1.99, 20.124], [1.246, 5.699, 13.318], [7.387, 9.979, 19.42], [7.071, 7.307, 20.014], [7.003, 3.293, 18.465], [3.71, 0.886, 23.707], [1.96, 8.626, 21.945], [0.124, 9.87, 19.957], [5.461, 6.102, 21.75], [1.845, 5.802, 19.533], [3.71, 2.261, 22.236], [8.96, 3.372, 21.947], [5.46, 4.845, 23.332], [7.207, 3.696, 23.762], [3.708, 7.512, 22.234], [0.134, 4.3, 16.881], [7.209, 8.944, 23.759], [3.603, 8.513, 18.356], [3.672, 2.023, 20.123], [0.211, 3.693, 23.762], [10.285, 4.948, 18.845], [5.461, 10.095, 23.336], [8.962, 8.623, 21.944], [0.207, 6.134, 23.712], [9.082, 0.748, 19.631], [3.608, 7.251, 20.049], [8.963, 6.095, 21.751], [1.989, 0.664, 19.6], [1.954, 6.1, 21.753], [3.71, 3.695, 23.762], [8.461, 1.902, 17.928], [0.256, 8.567, 18.478], [0.209, 7.506, 22.237], [10.282, 2.356, 16.091], [5.323, 5.851, 19.668], [8.042, 4.513, 17.156], [0.21, 8.943, 23.764], [7.209, 6.137, 23.703], [3.982, 3.147, 16.205], [1.96, 4.844, 23.335], [7.209, 2.258, 22.237], [0.19, 7.171, 20.12], [3.58, 4.745, 19.914], [0.21, 2.258, 22.236], [5.46, 3.378, 21.942], [9.711, 5.744, 15.778], [8.166, 0.416, 15.28], [0.255, 1.916, 20.017], [5.462, 0.852, 21.755], [8.96, 4.843, 23.336], [0.208, 0.883, 23.708], [7.284, 4.773, 19.826], [1.566, 4.053, 15.442], [7.949, 5.772, 15.89], [9.165, 1.061, 16.536], [8.515, 4.41, 12.57], [3.653, 4.763, 13.646], [3.302, 4.529, 15.362], [7.094, 2.639, 14.507], [3.885, 0.977, 16.316], [5.442, 1.916, 18.168], [9.69, 10.241, 17.58], [3.856, 5.999, 16.079], [5.371, 4.448, 18.192], [1.917, 9.682, 18.12], [7.063, 3.959, 13.368], [1.052, 2.176, 14.28], [8.755, 4.772, 10.611], [1.831, 7.209, 18.12], [2.613, 1.592, 17.884], [7.038, 7.312, 16.194], [6.829, 5.329, 14.544], [5.114, 7.236, 15.045], [8.41, 0.86, 11.166]]}, "structure_after_r2SCAN": {"cell_angstrom": [10.5, 10.5, 29.0], "elements": "O Si O O O O O O O O O O O Si Si Si O O Si Si O O O O Si Si O Si Si O Si O Si O O O O Si O Si Si O O O Si O O O O O Si O O O O O O O Si O Si O Si O O Si Si Si Si O O O O Hf O O O Hf O O O Hf O O Hf O O Hf Hf O O Hf O O O O Hf O O O O Hf Hf O Hf O Hf Hf O Hf O O O Hf O O Hf O O Hf O O O Hf Hf O Hf O O O O Hf Hf O O Hf O O O O O Hf O O O Ge Ge O O Ge O In O O O O O Ge In In O O O O In O", "tags": "1001100011101111001100100000111001101100011111010110100111100001110011001211212221112211222111111221212222212112122211212211211122122112211122211111111111111111111111", "positions_angstrom": [[6.269, 0.592, 12.683], [8.002, 7.991, 6.122], [7.133, 3.147, 7.493], [7.994, 6.563, 9.669], [2.481, 4.914, 10.954], [8.863, 3.274, 5.586], [6.727, 7.056, 5.736], [1.797, 2.548, 8.572], [2.858, 9.518, 13.081], [4.712, 6.173, 10.188], [4.947, 0.538, 14.941], [3.029, 1.208, 6.658], [10.176, 9.902, 12.13], [6.991, 10.383, 11.435], [2.055, 4.457, 12.426], [3.353, 8.324, 12.076], [7.755, 9.486, 5.461], [6.931, 1.698, 5.236], [5.722, 3.541, 10.47], [1.984, 9.243, 14.415], [6.109, 5.636, 7.868], [7.339, 0.576, 7.597], [10.348, 3.925, 10.039], [2.779, 5.827, 8.474], [5.842, 5.8, 6.281], [6.678, 1.872, 8.364], [9.803, 2.257, 8.041], [6.895, 0.259, 6.038], [4.961, 9.154, 9.527], [9.757, 7.299, 12.121], [0.76, 7.081, 12.743], [10.271, 7.116, 8.254], [10.006, 3.238, 6.723], [1.511, 0.257, 14.875], [5.498, 3.467, 12.08], [5.298, 10.439, 6.04], [6.698, 4.831, 10.226], [6.279, 0.998, 14.238], [10.113, 4.796, 7.168], [2.876, 5.554, 6.874], [8.895, 7.682, 8.912], [6.691, 2.355, 9.917], [9.604, 1.829, 12.875], [5.932, 7.925, 9.166], [9.206, 8.731, 11.576], [1.73, 2.916, 12.602], [8.03, 8.326, 7.707], [4.348, 3.74, 9.65], [1.516, 6.285, 6.289], [5.97, 10.25, 10.202], [9.756, 0.907, 11.59], [4.183, 9.732, 8.206], [7.637, 8.952, 11.949], [0.881, 2.665, 6.074], [4.234, 6.1, 6.151], [9.352, 8.778, 9.973], [4.457, 7.488, 12.902], [2.922, 8.738, 15.682], [3.528, 5.169, 9.778], [3.01, 3.944, 6.681], [10.464, 6.344, 6.83], [6.355, 4.455, 5.466], [4.367, 0.51, 7.244], [1.961, 7.52, 11.758], [0.246, 1.343, 10.389], [6.184, 6.297, 9.375], [2.219, 2.569, 6.992], [7.271, 3.165, 5.88], [0.316, 2.549, 9.313], [3.855, 8.872, 10.663], [9.401, 7.14, 5.824], [5.075, 1.674, 8.146], [2.879, 9.762, 19.454], [8.082, 9.898, 22.958], [0.914, 8.024, 14.092], [4.504, 9.593, 17.583], [4.582, 8.435, 21.565], [8.003, 5.828, 19.223], [1.082, 0.658, 21.378], [1.082, 3.183, 21.566], [6.332, 0.692, 23.334], [6.125, 8.237, 17.889], [1.228, 4.244, 17.63], [8.077, 7.399, 17.846], [6.331, 7.316, 21.854], [2.83, 5.942, 23.326], [4.48, 7.084, 17.823], [2.872, 3.102, 18.094], [1.082, 9.9, 22.959], [2.833, 8.75, 23.386], [8.08, 0.652, 21.375], [4.65, 0.366, 19.259], [6.373, 1.826, 19.751], [0.817, 5.474, 12.855], [6.526, 9.839, 19.109], [6.244, 7.116, 19.645], [6.189, 3.17, 18.16], [2.832, 0.692, 23.329], [1.082, 8.433, 21.567], [-0.726, 9.691, 19.641], [4.582, 5.909, 21.373], [1.029, 5.642, 19.203], [2.832, 2.067, 21.859], [8.082, 3.178, 21.57], [4.582, 4.652, 22.955], [6.329, 3.502, 23.384], [2.83, 7.318, 21.856], [-0.544, 4.152, 16.599], [6.331, 8.75, 23.381], [2.746, 8.336, 17.931], [2.848, 1.823, 19.767], [-0.667, 3.499, 23.384], [9.566, 4.733, 18.579], [4.583, 9.901, 22.958], [8.083, 8.429, 21.566], [-0.671, 5.94, 23.334], [8.246, 0.588, 19.271], [2.744, 7.059, 19.66], [8.085, 5.902, 21.374], [1.144, 0.467, 19.218], [1.076, 5.906, 21.376], [2.832, 3.502, 23.384], [7.676, 1.847, 17.556], [-0.595, 8.384, 18.165], [-0.669, 7.313, 21.86], [9.685, 2.203, 15.871], [4.48, 5.698, 19.306], [7.27, 4.723, 17.188], [-0.668, 8.749, 23.386], [6.331, 5.943, 23.326], [3.185, 2.952, 15.909], [1.081, 4.65, 22.958], [6.331, 2.065, 21.86], [-0.687, 6.98, 19.754], [2.763, 4.555, 19.588], [-0.668, 2.064, 21.858], [4.582, 3.184, 21.564], [9.026, 5.642, 15.571], [7.58, 0.267, 14.971], [-0.6, 1.748, 19.632], [4.584, 0.658, 21.377], [8.082, 4.65, 22.958], [-0.67, 0.69, 23.33], [6.394, 4.561, 19.6], [0.858, 4.029, 15.116], [7.3, 5.823, 15.767], [8.493, 0.967, 16.247], [8.18, 4.451, 12.715], [3.216, 4.794, 13.563], [2.606, 4.429, 15.187], [6.634, 2.591, 14.444], [3.335, 0.745, 16.087], [4.638, 1.764, 17.805], [8.858, 10.124, 17.326], [3.094, 5.892, 15.957], [4.555, 4.292, 17.842], [1.045, 9.502, 17.755], [6.659, 3.931, 13.313], [0.66, 2.07, 14.116], [8.765, 4.85, 10.823], [0.97, 7.032, 17.761], [1.854, 1.387, 17.53], [6.323, 7.317, 15.92], [6.187, 5.236, 14.477], [4.447, 6.913, 14.813], [8.282, 0.717, 10.936]]}, "run_times": ["melt and quench of 2 cells with the learned potential PET-MAD, 64 runs (166 atoms): 2,093 to 8,731 s each on 4 vCPUs (AMD EPYC, Intel Xeon).", "r²SCAN relaxation, 128 runs (166 atoms): 123 to 1,197 s each on 16 vCPUs (AMD EPYC, Intel Xeon).", "HSE06 single point, 4 runs (166 atoms): 577 to 977 s each on 16 vCPUs (AMD EPYC, Intel Xeon)."]}